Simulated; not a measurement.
{"formula": "SiO2", "space_group": "P4_32_12", "property": "a calculation that gave no result", "of": {"calculation": "band gap's change with temperature"}, "method": {"name": "the non-adiabatic theory of Allen, Heine and Cardona, with r²SCAN's electrons and harmonic phonons from displaced atoms in a supercell", "program": "VASP 6.6.1, and our DFT code for the ground state and the response to a field"}, "notes": ["The remaining notes are on the crystal's structure and ground state.", "A real form can lie above another if it is made at high pressure or temperature. DFT can also misrank two forms, as r²SCAN puts rutile above anatase, and hcp Co above bcc.", "The gap in r²SCAN is typically 20 to 30% too narrow, by our tests."], "caution": "The crystal's structure or ground state is in some doubt; see the notes after the results.", "structure": {"cell": {"a": 7.527, "c": 8.645}, "sites": [["Si", "4a", 0.085, 0.085, 0], ["Si", "8b", 0.1194, 0.6749, 0.999], ["O", "8b", 0.0576, 0.3753, 0.404], ["O", "8b", 0.1191, 0.8836, 0.4521], ["O", "8b", 0.1359, 0.2057, 0.1469]], "relaxed_in": "r²SCAN", "starting_structure": "a measured one from the Crystallography Open Database"}, "ground_state": {"method": "r²SCAN", "program": "our DFT code", "energy_above_hull_meV_per_atom": 11, "magnetic_order": "none"}, "notes_on_the_results": {"notes": ["In r²SCAN it has an imaginary phonon, of 2i meV, away from Γ, so there are no harmonic vibrations to average over. So soft a mode depends on the functional and the meshes, and needn't mean that the crystal distorts.", "The remaining notes are on the crystal's structure and ground state.", "The crystal lies 11 meV per atom above another structure of this formula, a measured one (COD 9005017) in space group P3_221."]}, "run_times": {"this_calculation": ["Our DFT code, r²SCAN single point (36 atoms, 3×3×3 k-mesh): 15 s on 4 vCPUs (Intel Xeon).", "Our DFT code, r²SCAN DFPT permittivity and Born charges with their ground state (36 atoms, 3×3×3 k-mesh): 66 s on 16 vCPUs (AMD EPYC).", "The learned potential PET-OMAD, relaxation (36 atoms): 18 s on 16 vCPUs (AMD EPYC).", "The learned potential PET-MAD, relaxation, and quasi-harmonic phonons in supercells (36-atom unit cell): 5.3 min on 16 vCPUs (AMD EPYC)."]}}